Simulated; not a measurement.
{"formula": "C15H10N2OS", "space_group": "P-1", "property": "spin–orbit splittings at the band edges", "method": {"name": "r²SCAN with spin–orbit coupling", "program": "dft", "known_error": "In our tests on 11 semiconductors with no atom heavier than tellurium, r²SCAN's split-off energies were typically 5% under the measured ones (in Carrier and Wei, arXiv:cond-mat/0403409), while its gaps are usually too narrow, and its spin splittings have had only one test against measurement (Sakano et al., arXiv:1205.3005)."}, "notes": ["The bands, and so the gap, were made self-consistent with spin–orbit coupling, with no atom moved.", "The crystal has an inversion, which with time reversal keeps every level twofold, so no band's spins are split.", "Coordinates of k are in the reciprocal axes of the conventional cell.", "The remaining notes are on the crystal's structure and ground state.", "In a crystal of molecules, the gap in r²SCAN+rVV10 was typically 35 to 45% narrower than by G₀W₀ in our tests."], "structure": {"cell": {"a": 7.4, "b": 8.389, "c": 11.307, "alpha": 99.73, "beta": 94.16, "gamma": 116}, "sites": [["C", "2i", 0.0223, 0.0698, 0.3328], ["C", "2i", 0.0437, 0.2788, 0.5167], ["C", "2i", 0.1345, 0.1926, 0.4452], ["C", "2i", 0.1526, 0.3991, 0.6278], ["C", "2i", 0.1676, 0.5846, 0.8607], ["C", "2i", 0.1842, 0.4612, 0.9243], ["C", "2i", 0.2359, 0.7664, 0.9165], ["C", "2i", 0.2315, 0.2309, 0.0609], ["C", "2i", 0.2703, 0.5234, 0.0469], ["C", "2i", 0.3198, 0.8244, 0.0398], ["C", "2i", 0.3356, 0.2242, 0.4842], ["C", "2i", 0.3384, 0.7056, 0.1049], ["C", "2i", 0.3519, 0.431, 0.6662], ["C", "2i", 0.4302, 0.1381, 0.4118], ["C", "2i", 0.4415, 0.3444, 0.5957], ["H", "2i", 0.1118, 0.7504, 0.5147], ["H", "2i", 0.0699, 0.1585, 0.0215], ["H", "2i", 0.1267, 0.3199, 0.8788], ["H", "2i", 0.2236, 0.8599, 0.8649], ["H", "2i", 0.2602, 0.1695, 0.1328], ["H", "2i", 0.3227, 0.2254, -0.0099], ["H", "2i", 0.375, 0.9653, 0.0857], ["H", "2i", 0.4055, 0.7527, 0.2002], ["H", "2i", 0.4371, 0.5219, 0.7524], ["H", "2i", 0.4039, 0.6294, 0.3733], ["O", "2i", 0.2875, 0.4147, 0.1185], ["N", "2i", 0.0673, 0.0306, 0.7587], ["N", "2i", 0.4887, 0.9295, 0.6464], ["S", "2i", 0.0299, 0.5059, 0.7105]], "relaxed_in": "r²SCAN+rVV10", "starting_structure": "a measured one from the Crystallography Open Database"}, "values": {"r²SCAN_gap_without_the_coupling_eV": 2.24, "r²SCAN_gap_with_the_coupling_eV": 2.24, "valence_top_at": "zone-boundary point k = (0, 0, 0.5)", "conduction_bottom_at": "zone-boundary point k = (0.5, 0, 0)", "valence_spin_splitting_meV": 0, "valence_spin_splitting_coefficient_α_eV_Å": 0, "conduction_spin_splitting_meV": 0, "conduction_spin_splitting_coefficient_α_eV_Å": 0}, "ground_state": {"method": "r²SCAN+rVV10", "program": "dft", "energy_above_hull_meV_per_atom": 295, "magnetic_order": "none"}, "notes_on_the_results": {"notes": ["Without the coupling, neither edge is a threefold level that lies clear of the other bands, so no split-off energy is given.", "The remaining notes are on the crystal's structure and ground state.", "Its volume ends 8% smaller than in the measured structure from which it began. The calculation leaves out thermal and zero-point expansion."]}, "run_times": {"this_property": ["r²SCAN single point, 2 runs (58 atoms): 12 s (75 k-points) and 15 s (18 k-points) on 16 vCPUs.", "r²SCAN single point with band energies, 3 runs (58 atoms, 18 k-points): from 10 s (bands at 30 k-points) to 18 s (bands at 44 k-points) on 16 vCPUs (AMD EPYC), summing to 46 s.", "r²SCAN+SOC single point with band energies (58 atoms, 18 k-points, with a search for the band edges over many further k-points): 22 s on 16 vCPUs (AMD EPYC).", "Together these used 25 vCPU-minutes."]}}